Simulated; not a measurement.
{"material": "Ru on InAs(001)", "family": "semiconductors under one contact", "design": {"semiconductor": "InAs", "face": "(001)", "contact": "Ru"}, "name": "Ru on InAs(001)", "semiconductor": "InAs", "semiconductor_face": "(001)", "contact": "Ru", "contact_structure": "hcp", "contact_space_group": "P6_3/mmc", "spin": "none, so any magnetic order is left out", "terminating_element": null, "segregated_element": null, "method": "Periodic cells of alternating semiconductor and contact, each with two interfaces and its own orientation of the contact, which takes the strain. The learned potential PET-MAD chose each cell's endings and arrangement. Our DFT code then relaxed all but the semiconductor's middle in r²SCAN (PAW, 480 eV). A barrier joins r²SCAN's Fermi level to the bulk's HSE06 band edges through the electrostatic potential in that middle, with spin–orbit coupling in the valence edge. It and the interface energy are means of the cell's two interfaces. The interface energy is against the bulk semiconductor and the strained contact, whose strain energy is the learned potential's, at the chemical potentials given, which are in the middle of any range that is left free, and against the pure element for any added atoms. That with no reservoir has each cell at the potentials that favour it least, of those that the two crystals allow. A relaxation has settled once its forces are under 0.12 eV/Å and the next step promises under 0.03 eV, or once they are under 0.35 eV/Å and two steps have gained under 0.03 eV.", "check_against_measurements": {"summary": "The calculated electron barriers were compared with 84 published values, for cleanly laid metals and a few silicides on 16 semiconductors, and their difference between two semiconductors under one contact was 0.42 eV off (root mean square), or 0.38 eV without two partly finished cases. Diamond, SiC, GaN and ZnO were then set aside, as their barriers had been 0.6 to 1.2 eV off in separate checks of changing the contact, and on the other eleven it was 0.30 eV off, against 0.58 eV for predicting none, with barriers that were 0.16 eV too low on average, and nearly 0.4 eV on ZnS, ZnTe and CdTe. The difference between two contacts on one III–V crystal was worse than predicting none, and so was that between two nitrides or other such compounds on Si or Ge. On Ge, counting a later comparison, six of the seven contacts that were calculated under 0.35 eV measure 0.49 to 0.60. The ordered alloys, InAs, GaSb, AlSb, AlP, BP, BAs, BeTe, CdSe, the polar faces of CdS, compound contacts on any of these but Si and Ge, hole barriers, interface energies and the effect of changing the face are unchecked.", "properties": {"electron barrier": {"bar": "missed, with an error in a change of 0.42 eV, against a bar of 0.40 and 1.50 for predicting no change, once two partly finished cases are counted", "least_change_taken_as_resolved": "0.45 eV"}}, "failed": {"a barrier's change between two contacts on one III–V crystal": "an error in a change of 0.22 eV, against a bar of 0.40 and 0.17 for predicting no change", "a barrier's change between two nitrides or other such compounds on Si or Ge": "an error in a change of 0.36 eV, against a bar of 0.40 and 0.26 for predicting no change"}}, "notes": ["arsenic's chemical potential is against its layers as r²SCAN relaxed them, which lie much further apart than in grey arsenic", "every interface is clean and at 0 K; the search lets the outer 3 to 4 Å of each crystal mix, which for a reactive metal can take up most or all of the contact, as that may be only 11 Å thick", "the search is short and can miss the lowest arrangement, and the barriers have no image lowering or band bending", "the k-mesh is shifted to leave out the zone's centre, so states at a band's very edge aren't sampled; a negative barrier means that the Fermi level lies in the band, and its size is rough", "VASP supplied the band edges' small steps from the k-mesh to the true extrema, and the spin–orbit shift"], "caution": "Some of these results are doubtful; see the notes after them.", "electron_barrier_eV": -0.33, "hole_barrier_eV": 0.58, "hse06_band_gap_eV": 0.25, "interface_energy_J_per_m2": 1.24, "interface_energy_with_no_reservoir_J_per_m2": 1.42, "values_are": "means over the cells", "cells_without_a_result": 0, "barrier_standard_error_eV": 0.08, "barrier_standard_error_is": "from the difference between a cell's two interfaces", "chemical_potentials_against_the_elements_eV": {"In": -0.39, "As": -0.39, "Ru": 0.0}, "cells": [{"contact_face": "(0001)", "contact_strains_percent": [1.0, -2.8], "area_angstrom2": 93.3, "formula": "As45In40Ru115", "electron_barrier_eV": -0.16, "hole_barrier_eV": 0.41, "interface_energy_J_per_m2": 1.36, "k_mesh": [4, 4, 1], "largest_force_eV_per_angstrom": 0.041, "relaxation_settled": true, "thickest_mixed_layer_angstrom": 0.3, "contact_atoms": 115, "contact_atoms_over_3.6_angstrom_from_the_semiconductors": 73, "structure_from_the_learned_potential": {"lattice_angstrom": [[4.319, 8.638, 0.0], [-8.638, 4.319, 0.0], [3.384, -1.886, 41.612]], "species": ["Ru", "Ru", "Ru", "Ru", "Ru", "Ru", "Ru", "Ru", "Ru", "Ru", "Ru", "Ru", "Ru", "Ru", "Ru", "Ru", "As", "Ru", "Ru", "Ru", "As", "Ru", "Ru", "As", "Ru", "Ru", "Ru", "Ru", "Ru", "Ru", "As", "As", "In", "In", "In", "In", "In", "As", "As", "As", "As", "As", "In", "In", "In", "In", "In", "As", "As", "As", "As", "As", "In", "In", "In", "In", "In", "As", "As", "As", "As", "As", "In", "In", "In", "In", "In", "As", "As", "As", "As", "As", "In", "In", "In", "In", "In", "As", "As", "As", "As", "As", "In", "In", "In", "In", "In", "As", "As", "As", "As", "As", "In", "In", "In", "In", "In", "As", "As", "As", "As", "As", "In", "In", "In", "In", "In", "As", "As", "As", "Ru", "Ru", "Ru", "Ru", "Ru", "Ru", "Ru", "As", "Ru", "Ru", "Ru", "As", "Ru", "Ru", "Ru", "Ru", "Ru", "Ru", "Ru", "Ru", "Ru", "Ru", "Ru", "Ru", "Ru", "Ru", "Ru", "Ru", "Ru", "Ru", "Ru", "Ru", "Ru", "Ru", "Ru", "Ru", "Ru", "Ru", "Ru", "Ru", "Ru", "Ru", "Ru", "Ru", "Ru", "Ru", "Ru", "Ru", "Ru", "Ru", "Ru", "Ru", "Ru", "Ru", "Ru", "Ru", "Ru", "Ru", "Ru", "Ru", "Ru", "Ru", "Ru", "Ru", "Ru", "Ru", "Ru", "Ru", "Ru", "Ru", "Ru", "Ru", "Ru", "Ru", "Ru", "Ru", "Ru", "Ru", "Ru", "Ru", "Ru", "Ru", "Ru", "Ru", "Ru", "Ru", "Ru", "Ru", "Ru", "Ru"], "cartesian_positions_angstrom": [[-1.396, 6.554, -16.253], [-3.374, 8.284, -16.241], [0.043, 2.214, -16.217], [-0.822, 9.135, -16.221], [-1.959, 3.953, -16.2], [-6.022, 7.388, -16.196], [-3.975, 5.693, -16.195], [-5.43, 10.002, -16.175], [-6.55, 4.84, -16.174], [1.225, 7.392, -16.174], [3.785, 8.225, -16.148], [-2.522, 1.343, -16.144], [-4.567, 3.085, -16.135], [0.603, 4.781, -16.128], [-2.832, 10.847, -16.109], [-3.482, 4.217, -14.104], [-4.982, 8.618, -14.101], [-1.482, 2.509, -14.084], [-2.955, 6.87, -14.086], [-1.025, 5.166, -14.072], [-0.172, 7.691, -14.062], [-2.253, 9.312, -14.058], [0.25, 10.245, -14.05], [-8.202, 4.941, -14.03], [2.269, 8.538, -14.022], [-6.127, 3.43, -14.014], [-5.375, 6.084, -13.995], [1.059, 3.16, -13.974], [1.637, 5.88, -13.952], [-4.322, 11.002, -13.867], [0.388, 4.655, -12.2], [-4.542, 3.16, -12.191], [-2.467, 6.116, -11.555], [-2.826, 10.846, -11.512], [2.709, 6.513, -11.503], [-2.037, 2.059, -11.488], [-6.293, 6.545, -11.454], [-2.192, 8.554, -10.169], [2.166, 8.578, -9.948], [-6.635, 4.358, -9.909], [-6.288, 8.679, -9.841], [-2.165, 4.194, -9.802], [-0.086, 8.632, -8.524], [0.09, 4.376, -8.395], [-4.416, 4.256, -8.389], [-4.143, 8.594, -8.352], [4.246, 8.675, -8.304], [-0.019, 10.733, -6.895], [-4.311, 6.43, -6.868], [-4.304, 10.782, -6.864], [-0.001, 2.214, -6.853], [-0.002, 6.533, -6.894], [2.16, 6.478, -5.344], [-2.16, 2.16, -5.344], [-2.16, 6.478, -5.344], [-2.16, 10.797, -5.344], [-6.478, 6.478, -5.344], [2.16, 8.638, -3.818], [-2.16, 4.319, -3.818], [-2.16, 8.638, -3.818], [-6.478, 4.319, -3.818], [2.16, 4.319, -3.818], [-4.319, 8.638, -2.29], [0.0, 0.0, -2.29], [0.0, 4.319, -2.29], [0.0, 8.638, -2.29], [-4.319, 4.319, -2.29], [-4.319, 10.797, -0.764], [0.0, 2.16, -0.764], [0.0, 6.478, -0.764], [-4.319, 2.16, -0.764], [-4.319, 6.478, -0.764], [-2.16, 6.478, 0.764], [-2.16, 10.797, 0.764], [-6.478, 6.478, 0.764], [2.16, 6.478, 0.764], [-2.16, 2.16, 0.764], [-2.16, 8.638, 2.29], [-6.478, 4.319, 2.29], [2.16, 4.319, 2.29], [2.16, 8.638, 2.29], [-2.16, 4.319, 2.29], [0.0, 4.319, 3.818], [0.0, 8.638, 3.818], [-4.319, 4.319, 3.818], [-4.319, 8.638, 3.818], [4.319, 8.638, 3.818], [0.0, 6.478, 5.344], [-4.319, 2.16, 5.344], [-4.319, 6.478, 5.344], [-4.319, 10.797, 5.344], [0.0, 2.16, 5.344], [-6.491, 6.555, 6.867], [2.18, 6.403, 6.802], [-2.168, 2.176, 6.941], [-2.174, 6.479, 6.828], [-2.146, 10.782, 6.89], [-6.428, 4.374, 8.338], [2.025, 8.497, 8.346], [-2.238, 8.567, 8.441], [2.143, 4.378, 8.477], [-2.213, 4.441, 8.472], [4.24, 8.546, 9.75], [-0.039, 5.061, 9.938], [-0.185, 8.059, 10.037], [-4.398, 8.283, 10.074], [-4.379, 4.578, 10.08], [0.208, 2.433, 10.687], [-2.934, 1.726, 10.703], [-2.895, 10.802, 10.736], [-1.172, 1.165, 12.345], [0.044, 6.402, 12.416], [-4.595, 7.141, 12.542], [-4.125, 9.786, 12.552], [-3.429, 12.457, 12.56], [-0.594, 3.813, 12.556], [0.512, 9.038, 12.56], [-2.473, 5.592, 12.594], [-3.262, 3.125, 12.595], [-2.04, 8.152, 12.593], [2.047, 4.603, 12.602], [2.493, 7.233, 12.605], [-1.428, 10.688, 12.634], [-5.321, 4.637, 12.655], [-7.182, 6.402, 12.688], [0.474, 4.939, 14.637], [-2.685, 1.499, 14.652], [-3.57, 8.35, 14.656], [-3.015, 10.974, 14.665], [-0.149, 2.322, 14.669], [-1.511, 6.666, 14.698], [3.626, 8.394, 14.696], [-0.986, 9.229, 14.705], [-6.113, 7.528, 14.708], [1.026, 7.521, 14.714], [-4.727, 3.204, 14.744], [-5.59, 10.098, 14.734], [-4.161, 5.766, 14.749], [-6.76, 4.909, 14.766], [-2.11, 4.067, 14.757], [-0.017, 6.379, 16.847], [-0.58, 3.792, 16.851], [-1.179, 1.2, 16.835], [2.569, 7.253, 16.831], [-2.043, 8.106, 16.857], [-2.602, 5.528, 16.838], [-3.184, 2.922, 16.862], [0.56, 8.988, 16.837], [-4.048, 9.827, 16.846], [-4.62, 7.242, 16.856], [-5.211, 4.65, 16.879], [-1.476, 10.696, 16.859], [1.988, 4.652, 16.858], [-7.23, 6.393, 16.848], [-3.496, 12.417, 16.86], [1.042, 7.519, 18.991], [0.465, 4.926, 18.993], [-0.115, 2.329, 18.992], [3.628, 8.382, 18.999], [-0.975, 9.24, 18.992], [-1.548, 6.652, 19.001], [-2.124, 4.062, 18.994], [-2.699, 1.468, 18.996], [-2.994, 10.966, 18.996], [-3.564, 8.376, 18.997], [-4.14, 5.784, 19.007], [-4.719, 3.19, 19.003], [-5.578, 10.108, 18.99], [-6.155, 7.513, 18.994], [-6.74, 4.924, 18.998], [-0.021, 6.386, 21.136], [-0.598, 3.788, 21.134], [-1.178, 1.199, 21.147], [2.574, 7.246, 21.132], [-2.038, 8.109, 21.147], [-2.612, 5.516, 21.139], [-3.188, 2.926, 21.145], [0.555, 8.98, 21.142], [-4.048, 9.833, 21.143], [-4.626, 7.244, 21.141], [-5.205, 4.646, 21.142], [-1.461, 10.696, 21.146], [1.999, 4.656, 21.129], [-7.222, 6.383, 21.139], [-3.479, 12.423, 21.144], [1.05, 7.533, 23.261], [0.465, 4.924, 23.264], [-0.116, 2.328, 23.283], [3.64, 8.385, 23.286], [-0.966, 9.235, 23.299], [-1.559, 6.653, 23.3], [-2.123, 4.061, 23.284], [-2.706, 1.47, 23.309], [-2.983, 10.968, 23.289], [-3.574, 8.365, 23.297], [-4.149, 5.787, 23.281], [-4.72, 3.179, 23.316], [-5.564, 10.11, 23.29], [-6.148, 7.513, 23.276], [-6.739, 4.918, 23.267]]}, "structure_relaxed_in_r2scan": {"lattice_angstrom": [[4.319, 8.638, 0.0], [-8.638, 4.319, 0.0], [3.396, -1.897, 41.624]], "species": ["Ru", "Ru", "Ru", "Ru", "Ru", "Ru", "Ru", "Ru", "Ru", "Ru", "Ru", "Ru", "Ru", "Ru", "Ru", "Ru", "As", "Ru", "Ru", "Ru", "As", "Ru", "Ru", "As", "Ru", "Ru", "Ru", "Ru", "Ru", "Ru", "As", "As", "In", "In", "In", "In", "In", "As", "As", "As", "As", "As", "In", "In", "In", "In", "In", "As", "As", "As", "As", "As", "In", "In", "In", "In", "In", "As", "As", "As", "As", "As", "In", "In", "In", "In", "In", "As", "As", "As", "As", "As", "In", "In", "In", "In", "In", "As", "As", "As", "As", "As", "In", "In", "In", "In", "In", "As", "As", "As", "As", "As", "In", "In", "In", "In", "In", "As", "As", "As", "As", "As", "In", "In", "In", "In", "In", "As", "As", "As", "Ru", "Ru", "Ru", "Ru", "Ru", "Ru", "Ru", "As", "Ru", "Ru", "Ru", "As", "Ru", "Ru", "Ru", "Ru", "Ru", "Ru", "Ru", "Ru", "Ru", "Ru", "Ru", "Ru", "Ru", "Ru", "Ru", "Ru", "Ru", "Ru", "Ru", "Ru", "Ru", "Ru", "Ru", "Ru", "Ru", "Ru", "Ru", "Ru", "Ru", "Ru", "Ru", "Ru", "Ru", "Ru", "Ru", "Ru", "Ru", "Ru", "Ru", "Ru", "Ru", "Ru", "Ru", "Ru", "Ru", "Ru", "Ru", "Ru", "Ru", "Ru", "Ru", "Ru", "Ru", "Ru", "Ru", "Ru", "Ru", "Ru", "Ru", "Ru", "Ru", "Ru", "Ru", "Ru", "Ru", "Ru", "Ru", "Ru", "Ru", "Ru", "Ru", "Ru", "Ru", "Ru", "Ru", "Ru", "Ru", "Ru"], "cartesian_positions_angstrom": [[-1.406, 6.572, -16.248], [-3.38, 8.307, -16.233], [0.042, 2.245, -16.221], [-0.832, 9.156, -16.212], [-1.972, 3.968, -16.205], [-6.037, 7.41, -16.203], [-3.996, 5.713, -16.191], [-5.435, 10.019, -16.191], [-6.559, 4.846, -16.192], [1.233, 7.426, -16.211], [3.763, 8.249, -16.21], [-2.523, 1.363, -16.144], [-4.565, 3.1, -16.172], [0.595, 4.81, -16.138], [-2.834, 10.865, -16.096], [-3.503, 4.226, -14.102], [-4.974, 8.646, -14.116], [-1.495, 2.536, -14.092], [-2.969, 6.88, -14.1], [-1.025, 5.181, -14.092], [-0.167, 7.747, -14.089], [-2.286, 9.342, -14.052], [0.259, 10.298, -14.051], [-8.198, 4.975, -14.094], [2.304, 8.532, -14.058], [-6.096, 3.442, -14.035], [-5.426, 6.107, -14.013], [1.053, 3.243, -13.997], [1.619, 5.916, -13.988], [-4.337, 11.018, -13.895], [0.376, 4.699, -12.195], [-4.529, 3.203, -12.152], [-2.418, 6.06, -11.611], [-2.801, 10.803, -11.557], [2.685, 6.562, -11.537], [-2.073, 1.967, -11.534], [-6.283, 6.523, -11.461], [-2.193, 8.503, -10.186], [2.153, 8.563, -9.885], [-6.627, 4.318, -9.916], [-6.287, 8.691, -9.863], [-2.157, 4.136, -9.836], [-0.122, 8.624, -8.505], [0.088, 4.368, -8.415], [-4.399, 4.246, -8.401], [-4.143, 8.579, -8.367], [4.269, 8.682, -8.293], [-0.019, 10.732, -6.886], [-4.31, 6.42, -6.864], [-4.305, 10.774, -6.864], [0.0, 2.224, -6.844], [-0.004, 6.516, -6.889], [2.16, 6.478, -5.344], [-2.16, 2.16, -5.344], [-2.16, 6.478, -5.344], [-2.16, 10.797, -5.344], [-6.478, 6.478, -5.344], [2.16, 8.638, -3.818], [-2.16, 4.319, -3.818], [-2.16, 8.638, -3.818], [-6.478, 4.319, -3.818], [2.16, 4.319, -3.818], [-4.319, 8.638, -2.29], [0.0, 0.0, -2.29], [0.0, 4.319, -2.29], [0.0, 8.638, -2.29], [-4.319, 4.319, -2.29], [-4.319, 10.797, -0.764], [0.0, 2.16, -0.764], [0.0, 6.478, -0.764], [-4.319, 2.16, -0.764], [-4.319, 6.478, -0.764], [-2.16, 6.478, 0.764], [-2.16, 10.797, 0.764], [-6.478, 6.478, 0.764], [2.16, 6.478, 0.764], [-2.16, 2.16, 0.764], [-2.16, 8.638, 2.29], [-6.478, 4.319, 2.29], [2.16, 4.319, 2.29], [2.16, 8.638, 2.29], [-2.16, 4.319, 2.29], [0.0, 4.319, 3.818], [0.0, 8.638, 3.818], [-4.319, 4.319, 3.818], [-4.319, 8.638, 3.818], [4.319, 8.638, 3.818], [0.0, 6.478, 5.344], [-4.319, 2.16, 5.344], [-4.319, 6.478, 5.344], [-4.319, 10.797, 5.344], [0.0, 2.16, 5.344], [-6.488, 6.551, 6.864], [2.183, 6.4, 6.81], [-2.165, 2.158, 6.944], [-2.176, 6.448, 6.849], [-2.148, 10.738, 6.886], [-6.493, 4.345, 8.292], [1.967, 8.484, 8.361], [-2.281, 8.544, 8.448], [2.118, 4.368, 8.467], [-2.249, 4.394, 8.492], [4.202, 8.516, 9.755], [-0.058, 5.012, 9.974], [-0.241, 8.057, 10.101], [-4.454, 8.341, 10.136], [-4.479, 4.526, 10.07], [0.281, 2.382, 10.684], [-2.902, 1.733, 10.7], [-2.845, 10.798, 10.706], [-1.154, 1.164, 12.381], [0.089, 6.406, 12.427], [-4.588, 7.179, 12.589], [-4.061, 9.796, 12.578], [-3.39, 12.455, 12.572], [-0.579, 3.803, 12.55], [0.531, 9.06, 12.602], [-2.468, 5.601, 12.643], [-3.226, 3.049, 12.635], [-1.996, 8.142, 12.623], [2.069, 4.606, 12.61], [2.509, 7.225, 12.633], [-1.431, 10.694, 12.655], [-5.266, 4.637, 12.643], [-7.179, 6.409, 12.712], [0.484, 4.954, 14.628], [-2.668, 1.505, 14.676], [-3.546, 8.364, 14.666], [-2.988, 10.996, 14.706], [-0.125, 2.351, 14.699], [-1.497, 6.692, 14.75], [3.657, 8.408, 14.721], [-0.977, 9.242, 14.723], [-6.119, 7.545, 14.734], [1.033, 7.532, 14.727], [-4.716, 3.225, 14.749], [-5.579, 10.112, 14.741], [-4.159, 5.782, 14.776], [-6.738, 4.922, 14.753], [-2.082, 4.088, 14.745], [0.002, 6.384, 16.861], [-0.572, 3.81, 16.866], [-1.17, 1.214, 16.845], [2.581, 7.261, 16.841], [-2.033, 8.116, 16.865], [-2.59, 5.533, 16.838], [-3.182, 2.936, 16.864], [0.574, 8.998, 16.854], [-4.037, 9.842, 16.854], [-4.614, 7.262, 16.853], [-5.204, 4.663, 16.869], [-1.458, 10.714, 16.852], [1.993, 4.666, 16.86], [-7.212, 6.394, 16.842], [-3.484, 12.434, 16.876], [1.044, 7.525, 18.999], [0.474, 4.926, 18.981], [-0.106, 2.336, 19.007], [3.643, 8.39, 19.015], [-0.961, 9.248, 18.99], [-1.541, 6.66, 19.035], [-2.11, 4.072, 18.992], [-2.691, 1.472, 19.003], [-2.981, 10.976, 18.992], [-3.561, 8.382, 18.994], [-4.133, 5.799, 19.02], [-4.713, 3.199, 19.015], [-5.568, 10.111, 19.019], [-6.144, 7.522, 19.011], [-6.73, 4.934, 19.008], [-0.016, 6.393, 21.165], [-0.598, 3.804, 21.152], [-1.173, 1.214, 21.146], [2.574, 7.262, 21.125], [-2.03, 8.121, 21.151], [-2.604, 5.531, 21.144], [-3.179, 2.934, 21.152], [0.564, 8.995, 21.176], [-4.046, 9.85, 21.143], [-4.627, 7.26, 21.163], [-5.206, 4.66, 21.15], [-1.457, 10.709, 21.139], [2.0, 4.669, 21.142], [-7.219, 6.399, 21.159], [-3.467, 12.442, 21.167], [1.051, 7.544, 23.274], [0.463, 4.928, 23.283], [-0.114, 2.35, 23.315], [3.656, 8.39, 23.306], [-0.955, 9.242, 23.299], [-1.551, 6.663, 23.318], [-2.119, 4.075, 23.293], [-2.706, 1.469, 23.325], [-2.982, 10.984, 23.284], [-3.57, 8.376, 23.278], [-4.141, 5.809, 23.279], [-4.71, 3.202, 23.324], [-5.57, 10.131, 23.309], [-6.145, 7.524, 23.298], [-6.742, 4.925, 23.28]]}}, {"contact_face": "(10-10)", "contact_strains_percent": [1.3, -4.2], "area_angstrom2": 111.9, "formula": "As50In42Ru121", "electron_barrier_eV": -0.44, "hole_barrier_eV": 0.69, "interface_energy_J_per_m2": 1.31, "k_mesh": [4, 2, 1], "largest_force_eV_per_angstrom": 0.119, "relaxation_settled": true, "thickest_mixed_layer_angstrom": 0.3, "contact_atoms": 121, "contact_atoms_over_3.6_angstrom_from_the_semiconductors": 80, "structure_from_the_learned_potential": {"lattice_angstrom": [[8.638, 0.0, 0.0], [0.0, 12.957, 0.0], [2.297, -6.062, 36.579]], "species": ["Ru", "Ru", "Ru", "Ru", "Ru", "Ru", "Ru", "Ru", "Ru", "Ru", "Ru", "Ru", "Ru", "Ru", "Ru", "Ru", "Ru", "Ru", "Ru", "Ru", "Ru", "Ru", "Ru", "Ru", "Ru", "Ru", "Ru", "Ru", "Ru", "Ru", "Ru", "Ru", "Ru", "Ru", "Ru", "Ru", "Ru", "Ru", "Ru", "Ru", "As", "As", "As", "As", "As", "As", "As", "As", "In", "In", "In", "In", "In", "In", "As", "As", "As", "As", "As", "As", "In", "In", "In", "In", "In", "In", "As", "As", "As", "As", "As", "As", "In", "In", "In", "In", "In", "In", "As", "As", "As", "As", "As", "As", "In", "In", "In", "In", "In", "In", "As", "As", "As", "As", "As", "As", "In", "In", "In", "In", "In", "In", "As", "As", "As", "As", "As", "As", "In", "In", "In", "In", "In", "In", "As", "As", "As", "As", "As", "As", "In", "In", "In", "In", "In", "In", "Ru", "As", "As", "As", "As", "As", "As", "Ru", "Ru", "Ru", "Ru", "Ru", "Ru", "Ru", "Ru", "Ru", "Ru", "Ru", "Ru", "Ru", "Ru", "Ru", "Ru", "Ru", "Ru", "Ru", "Ru", "Ru", "Ru", "Ru", "Ru", "Ru", "Ru", "Ru", "Ru", "Ru", "Ru", "Ru", "Ru", "Ru", "Ru", "Ru", "Ru", "Ru", "Ru", "Ru", "Ru", "Ru", "Ru", "Ru", "Ru", "Ru", "Ru", "Ru", "Ru", "Ru", "Ru", "Ru", "Ru", "Ru", "Ru", "Ru", "Ru", "Ru", "Ru", "Ru", "Ru", "Ru", "Ru", "Ru", "Ru", "Ru", "Ru", "Ru", "Ru", "Ru", "Ru", "Ru", "Ru", "Ru", "Ru", "Ru", "Ru", "Ru", "Ru", "Ru", "Ru"], "cartesian_positions_angstrom": [[2.006, 12.112, -14.529], [6.325, 12.112, -14.529], [2.006, 9.53, -14.53], [6.325, 9.53, -14.53], [6.338, 4.343, -14.467], [2.019, 4.343, -14.467], [2.015, 6.939, -14.462], [6.334, 1.748, -14.463], [6.334, 6.939, -14.462], [2.016, 1.748, -14.463], [8.481, 10.821, -13.702], [4.162, 10.821, -13.702], [8.493, 0.447, -13.676], [4.174, 0.446, -13.675], [8.493, 8.239, -13.672], [4.174, 8.239, -13.673], [8.499, 5.635, -13.64], [4.18, 5.636, -13.64], [4.18, 3.049, -13.636], [8.499, 3.049, -13.637], [6.339, 0.419, -12.194], [2.02, 0.419, -12.194], [1.978, 10.821, -12.208], [6.297, 10.821, -12.208], [2.021, 8.266, -12.19], [6.34, 8.266, -12.19], [6.349, 5.648, -12.119], [2.03, 5.648, -12.119], [2.03, 3.037, -12.112], [6.348, 3.037, -12.111], [8.515, 1.719, -11.343], [4.196, 1.718, -11.343], [8.516, 6.968, -11.342], [4.197, 6.968, -11.342], [4.151, 9.537, -11.287], [8.47, 9.537, -11.287], [8.47, 12.106, -11.286], [4.151, 12.106, -11.286], [8.514, 4.344, -11.242], [4.195, 4.344, -11.241], [6.382, 1.524, -10.0], [2.063, 1.524, -10.0], [2.065, 7.155, -9.994], [6.384, 7.155, -9.994], [2.051, 4.353, -9.941], [6.37, 4.354, -9.941], [2.53, 10.822, -9.862], [6.849, 10.822, -9.862], [0.067, 8.739, -8.613], [4.386, 8.739, -8.613], [4.429, 12.84, -8.607], [0.11, 12.84, -8.607], [4.23, 4.313, -8.186], [8.549, 4.314, -8.185], [4.306, 2.035, -6.902], [4.304, 6.591, -6.899], [4.347, 10.791, -6.855], [-0.013, 2.035, -6.902], [-0.015, 6.592, -6.899], [0.028, 10.79, -6.855], [6.478, 10.797, -5.344], [6.478, 2.16, -5.344], [6.478, 6.478, -5.344], [2.16, 10.797, -5.344], [2.16, 2.16, -5.344], [2.16, 6.478, -5.344], [6.478, 0.0, -3.818], [6.478, 4.319, -3.818], [6.478, 8.638, -3.818], [2.16, 0.0, -3.818], [2.16, 4.319, -3.818], [2.16, 8.638, -3.818], [0.0, 8.638, -2.29], [0.0, 0.0, -2.29], [0.0, 4.319, -2.29], [4.319, 8.638, -2.29], [4.319, 0.0, -2.29], [4.319, 4.319, -2.29], [0.0, 10.797, -0.764], [0.0, 2.16, -0.764], [0.0, 6.478, -0.764], [4.319, 10.797, -0.764], [4.319, 2.16, -0.764], [4.319, 6.478, -0.764], [2.16, 6.478, 0.764], [2.16, 10.797, 0.764], [2.16, 2.16, 0.764], [6.478, 6.478, 0.764], [6.478, 10.797, 0.764], [6.478, 2.16, 0.764], [2.16, 8.638, 2.29], [2.16, 0.0, 2.29], [2.16, 4.319, 2.29], [6.478, 8.638, 2.29], [6.478, 0.0, 2.29], [6.478, 4.319, 2.29], [4.319, 4.319, 3.818], [4.319, 8.638, 3.818], [4.319, 0.0, 3.818], [0.0, 4.319, 3.818], [0.0, 8.638, 3.818], [0.0, 0.0, 3.818], [4.319, 6.478, 5.344], [4.319, 10.797, 5.344], [4.319, 2.16, 5.344], [0.0, 6.478, 5.344], [0.0, 10.797, 5.344], [0.0, 2.16, 5.344], [6.48, 2.166, 6.878], [6.475, 6.377, 6.806], [6.475, 10.913, 6.806], [2.162, 2.164, 6.879], [2.156, 6.49, 6.905], [2.157, 10.799, 6.904], [6.451, 8.645, 8.165], [6.525, 4.325, 8.43], [6.53, 12.964, 8.431], [2.211, 4.338, 8.425], [2.214, 12.947, 8.428], [2.125, 8.644, 8.503], [4.597, 8.637, 9.96], [8.294, 8.642, 9.971], [0.072, 4.327, 10.048], [0.075, 0.008, 10.05], [4.4, 12.953, 10.058], [4.395, 4.342, 10.056], [2.132, 8.649, 11.067], [2.759, 2.168, 11.185], [7.072, 2.167, 11.186], [2.155, 6.194, 11.276], [2.16, 11.101, 11.282], [6.487, 6.339, 11.31], [6.483, 10.951, 11.316], [4.322, 6.042, 12.586], [4.323, 11.253, 12.593], [8.623, 11.254, 12.602], [8.622, 6.041, 12.601], [8.616, 3.45, 12.65], [8.615, 0.884, 12.651], [4.301, 0.886, 12.654], [4.301, 3.449, 12.654], [4.296, 8.649, 12.666], [8.628, 8.648, 12.67], [6.468, 12.538, 13.437], [6.466, 4.754, 13.433], [2.148, 7.385, 13.454], [2.15, 12.541, 13.462], [2.149, 4.751, 13.458], [2.148, 9.91, 13.46], [6.463, 7.383, 13.497], [6.464, 9.911, 13.503], [2.112, 2.167, 13.523], [6.433, 2.167, 13.524], [8.626, 12.531, 14.965], [8.626, 4.762, 14.96], [4.304, 4.763, 14.959], [4.304, 12.53, 14.965], [8.627, 9.939, 14.984], [4.304, 9.939, 14.983], [8.627, 7.358, 14.98], [4.304, 7.358, 14.98], [4.304, 2.167, 15.02], [8.619, 2.167, 15.021], [6.463, 6.052, 15.752], [6.464, 11.242, 15.76], [2.145, 11.25, 15.782], [2.144, 6.045, 15.776], [2.141, 3.471, 15.802], [2.141, 0.863, 15.806], [6.46, 3.471, 15.805], [6.46, 0.863, 15.809], [2.146, 8.648, 15.841], [6.466, 8.648, 15.857], [4.309, 11.24, 17.357], [-0.014, 11.241, 17.357], [4.304, 0.864, 17.356], [-0.014, 0.865, 17.356], [4.303, 3.468, 17.35], [-0.015, 3.467, 17.351], [4.308, 6.058, 17.345], [-0.015, 6.057, 17.345], [4.305, 8.65, 17.359], [-0.01, 8.65, 17.361], [6.466, 12.533, 18.185], [2.147, 12.531, 18.184], [6.464, 2.166, 18.16], [2.145, 2.165, 18.165], [6.464, 4.761, 18.163], [2.144, 4.763, 18.163], [6.465, 7.353, 18.166], [2.146, 7.354, 18.163], [6.467, 9.944, 18.177], [2.148, 9.943, 18.173], [4.31, 12.529, 19.74], [-0.01, 12.529, 19.74], [4.307, 2.161, 19.718], [-0.013, 2.161, 19.717], [4.305, 4.761, 19.708], [-0.014, 4.761, 19.709], [4.307, 7.357, 19.718], [-0.011, 7.357, 19.718], [4.31, 9.948, 19.734], [-0.008, 9.948, 19.734], [6.469, 0.868, 20.552], [2.15, 0.868, 20.551], [6.464, 3.463, 20.521], [2.145, 3.463, 20.52], [6.464, 6.056, 20.527], [2.145, 6.056, 20.527], [6.469, 8.65, 20.548], [2.15, 8.65, 20.551], [6.47, 11.238, 20.555], [2.152, 11.238, 20.555]]}, "structure_relaxed_in_r2scan": {"lattice_angstrom": [[8.638, 0.0, 0.0], [0.0, 12.957, 0.0], [2.275, -6.059, 36.581]], "species": ["Ru", "Ru", "Ru", "Ru", "Ru", "Ru", "Ru", "Ru", "Ru", "Ru", "Ru", "Ru", "Ru", "Ru", "Ru", "Ru", "Ru", "Ru", "Ru", "Ru", "Ru", "Ru", "Ru", "Ru", "Ru", "Ru", "Ru", "Ru", "Ru", "Ru", "Ru", "Ru", "Ru", "Ru", "Ru", "Ru", "Ru", "Ru", "Ru", "Ru", "As", "As", "As", "As", "As", "As", "As", "As", "In", "In", "In", "In", "In", "In", "As", "As", "As", "As", "As", "As", "In", "In", "In", "In", "In", "In", "As", "As", "As", "As", "As", "As", "In", "In", "In", "In", "In", "In", "As", "As", "As", "As", "As", "As", "In", "In", "In", "In", "In", "In", "As", "As", "As", "As", "As", "As", "In", "In", "In", "In", "In", "In", "As", "As", "As", "As", "As", "As", "In", "In", "In", "In", "In", "In", "As", "As", "As", "As", "As", "As", "In", "In", "In", "In", "In", "In", "Ru", "As", "As", "As", "As", "As", "As", "Ru", "Ru", "Ru", "Ru", "Ru", "Ru", "Ru", "Ru", "Ru", "Ru", "Ru", "Ru", "Ru", "Ru", "Ru", "Ru", "Ru", "Ru", "Ru", "Ru", "Ru", "Ru", "Ru", "Ru", "Ru", "Ru", "Ru", "Ru", "Ru", "Ru", "Ru", "Ru", "Ru", "Ru", "Ru", "Ru", "Ru", "Ru", "Ru", "Ru", "Ru", "Ru", "Ru", "Ru", "Ru", "Ru", "Ru", "Ru", "Ru", "Ru", "Ru", "Ru", "Ru", "Ru", "Ru", "Ru", "Ru", "Ru", "Ru", "Ru", "Ru", "Ru", "Ru", "Ru", "Ru", "Ru", "Ru", "Ru", "Ru", "Ru", "Ru", "Ru", "Ru", "Ru", "Ru", "Ru", "Ru", "Ru", "Ru", "Ru"], "cartesian_positions_angstrom": [[2.028, 12.115, -14.517], [6.346, 12.115, -14.517], [2.027, 9.525, -14.52], [6.347, 9.524, -14.52], [6.349, 4.338, -14.474], [2.031, 4.338, -14.474], [2.027, 6.937, -14.466], [6.348, 1.741, -14.464], [6.347, 6.938, -14.466], [2.028, 1.741, -14.465], [8.495, 10.82, -13.678], [4.177, 10.818, -13.68], [8.502, 0.441, -13.648], [4.183, 0.443, -13.648], [8.503, 8.239, -13.649], [4.184, 8.24, -13.651], [8.509, 5.638, -13.63], [4.19, 5.642, -13.631], [4.19, 3.041, -13.63], [8.508, 3.041, -13.63], [6.355, 0.426, -12.19], [2.037, 0.426, -12.19], [1.996, 10.818, -12.205], [6.314, 10.818, -12.205], [2.038, 8.25, -12.191], [6.36, 8.25, -12.192], [6.354, 5.643, -12.158], [2.037, 5.644, -12.159], [2.035, 3.035, -12.163], [6.354, 3.036, -12.162], [8.52, 1.726, -11.299], [4.202, 1.726, -11.3], [8.522, 6.949, -11.303], [4.202, 6.948, -11.302], [4.168, 9.541, -11.248], [8.487, 9.541, -11.248], [8.484, 12.096, -11.256], [4.166, 12.095, -11.256], [8.519, 4.34, -11.208], [4.2, 4.34, -11.202], [6.385, 1.553, -10.006], [2.065, 1.553, -10.006], [2.064, 7.128, -10.008], [6.385, 7.13, -10.008], [2.05, 4.332, -9.959], [6.374, 4.339, -9.959], [2.467, 10.816, -9.866], [6.787, 10.815, -9.865], [0.077, 8.765, -8.625], [4.393, 8.762, -8.624], [4.398, 12.847, -8.628], [0.083, 12.842, -8.627], [4.234, 4.326, -8.237], [8.553, 4.325, -8.232], [4.305, 2.046, -6.907], [4.304, 6.603, -6.905], [4.337, 10.804, -6.845], [-0.014, 2.043, -6.907], [-0.015, 6.604, -6.905], [0.018, 10.803, -6.843], [6.478, 10.797, -5.344], [6.478, 2.16, -5.344], [6.478, 6.478, -5.344], [2.16, 10.797, -5.344], [2.16, 2.16, -5.344], [2.16, 6.478, -5.344], [6.478, 0.0, -3.818], [6.478, 4.319, -3.818], [6.478, 8.638, -3.818], [2.16, 0.0, -3.818], [2.16, 4.319, -3.818], [2.16, 8.638, -3.818], [0.0, 8.638, -2.29], [0.0, 0.0, -2.29], [0.0, 4.319, -2.29], [4.319, 8.638, -2.29], [4.319, 0.0, -2.29], [4.319, 4.319, -2.29], [0.0, 10.797, -0.764], [0.0, 2.16, -0.764], [0.0, 6.478, -0.764], [4.319, 10.797, -0.764], [4.319, 2.16, -0.764], [4.319, 6.478, -0.764], [2.16, 6.478, 0.764], [2.16, 10.797, 0.764], [2.16, 2.16, 0.764], [6.478, 6.478, 0.764], [6.478, 10.797, 0.764], [6.478, 2.16, 0.764], [2.16, 8.638, 2.29], [2.16, 0.0, 2.29], [2.16, 4.319, 2.29], [6.478, 8.638, 2.29], [6.478, 0.0, 2.29], [6.478, 4.319, 2.29], [4.319, 4.319, 3.818], [4.319, 8.638, 3.818], [4.319, 0.0, 3.818], [0.0, 4.319, 3.818], [0.0, 8.638, 3.818], [0.0, 0.0, 3.818], [4.319, 6.478, 5.344], [4.319, 10.797, 5.344], [4.319, 2.16, 5.344], [0.0, 6.478, 5.344], [0.0, 10.797, 5.344], [0.0, 2.16, 5.344], [6.482, 2.162, 6.892], [6.476, 6.35, 6.816], [6.476, 10.929, 6.818], [2.164, 2.164, 6.882], [2.157, 6.479, 6.92], [2.157, 10.808, 6.919], [6.472, 8.637, 8.157], [6.552, 4.316, 8.448], [6.557, 12.967, 8.449], [2.234, 4.322, 8.424], [2.241, 12.965, 8.426], [2.155, 8.645, 8.527], [4.664, 8.633, 10.002], [8.278, 8.636, 10.002], [0.099, 4.338, 10.085], [0.105, -0.001, 10.084], [4.418, 12.945, 10.093], [4.409, 4.346, 10.09], [2.156, 8.65, 11.044], [2.671, 2.169, 11.226], [6.998, 2.171, 11.224], [2.159, 6.2, 11.271], [2.156, 11.094, 11.269], [6.479, 6.361, 11.324], [6.478, 10.906, 11.324], [4.311, 6.032, 12.604], [4.311, 11.263, 12.605], [8.624, 11.263, 12.607], [8.628, 6.03, 12.602], [8.618, 3.443, 12.637], [8.612, 0.888, 12.633], [4.289, 0.887, 12.636], [4.293, 3.444, 12.636], [4.269, 8.649, 12.629], [8.668, 8.649, 12.628], [6.471, 12.542, 13.451], [6.474, 4.755, 13.445], [2.148, 7.369, 13.463], [2.151, 12.541, 13.487], [2.154, 4.754, 13.483], [2.148, 9.93, 13.468], [6.466, 7.383, 13.497], [6.465, 9.916, 13.51], [2.1, 2.167, 13.554], [6.417, 2.168, 13.546], [8.608, 12.532, 14.96], [8.608, 4.757, 14.961], [4.3, 4.757, 14.962], [4.297, 12.532, 14.961], [8.626, 9.942, 14.971], [4.299, 9.943, 14.972], [8.626, 7.355, 14.97], [4.3, 7.354, 14.97], [4.293, 2.165, 15.024], [8.606, 2.165, 15.023], [6.46, 6.059, 15.764], [6.461, 11.238, 15.768], [2.141, 11.25, 15.789], [2.14, 6.045, 15.789], [2.145, 3.468, 15.815], [2.146, 0.86, 15.819], [6.463, 3.47, 15.816], [6.464, 0.859, 15.822], [2.144, 8.652, 15.841], [6.462, 8.652, 15.857], [4.305, 11.239, 17.357], [-0.02, 11.239, 17.357], [4.3, 0.867, 17.372], [-0.019, 0.867, 17.371], [4.302, 3.462, 17.362], [-0.019, 3.463, 17.36], [4.305, 6.055, 17.343], [-0.02, 6.055, 17.343], [4.3, 8.648, 17.368], [-0.015, 8.648, 17.368], [6.46, 12.531, 18.207], [2.14, 12.528, 18.206], [6.463, 2.167, 18.181], [2.143, 2.166, 18.188], [6.462, 4.763, 18.185], [2.142, 4.765, 18.181], [6.464, 7.352, 18.179], [2.145, 7.35, 18.173], [6.461, 9.94, 18.196], [2.142, 9.94, 18.19], [4.305, 12.529, 19.735], [-0.014, 12.529, 19.734], [4.303, 2.159, 19.721], [-0.016, 2.159, 19.722], [4.302, 4.761, 19.717], [-0.015, 4.76, 19.716], [4.302, 7.356, 19.714], [-0.014, 7.357, 19.714], [4.304, 9.948, 19.73], [-0.014, 9.947, 19.731], [6.461, 0.866, 20.564], [2.142, 0.867, 20.562], [6.462, 3.464, 20.531], [2.142, 3.462, 20.53], [6.463, 6.054, 20.53], [2.144, 6.054, 20.533], [6.459, 8.648, 20.562], [2.14, 8.649, 20.56], [6.465, 11.24, 20.566], [2.147, 11.239, 20.569]]}}, {"contact_face": "(10-10)", "contact_strains_percent": [6.5, 1.3], "area_angstrom2": 74.6, "formula": "As37In32Ru74", "electron_barrier_eV": -0.31, "hole_barrier_eV": 0.56, "interface_energy_J_per_m2": 0.99, "rough_electron_barriers_at_the_semiconductors_upper_and_lower_faces_from_the_field_in_its_middle_eV": [-0.13, -0.5], "k_mesh": [4, 4, 1], "largest_force_eV_per_angstrom": 0.021, "relaxation_settled": true, "thickest_mixed_layer_angstrom": 0.3, "contact_atoms": 74, "contact_atoms_over_3.6_angstrom_from_the_semiconductors": 48, "structure_from_the_learned_potential": {"lattice_angstrom": [[8.638, 0.0, 0.0], [0.0, 8.638, 0.0], [2.159, -4.303, 39.144]], "species": ["Ru", "Ru", "Ru", "Ru", "Ru", "Ru", "Ru", "Ru", "Ru", "Ru", "Ru", "Ru", "Ru", "Ru", "Ru", "Ru", "Ru", "Ru", "Ru", "Ru", "Ru", "Ru", "Ru", "Ru", "As", "As", "As", "As", "Ru", "In", "In", "In", "In", "As", "As", "As", "As", "In", "In", "In", "In", "As", "As", "As", "As", "In", "In", "In", "In", "As", "As", "As", "As", "In", "In", "In", "In", "As", "As", "As", "As", "In", "In", "In", "In", "As", "As", "As", "As", "In", "In", "In", "In", "As", "As", "As", "As", "In", "In", "In", "In", "As", "As", "As", "As", "In", "In", "In", "In", "As", "As", "Ru", "As", "As", "As", "Ru", "Ru", "Ru", "Ru", "Ru", "Ru", "Ru", "Ru", "Ru", "Ru", "Ru", "Ru", "Ru", "Ru", "Ru", "Ru", "Ru", "Ru", "Ru", "Ru", "Ru", "Ru", "Ru", "Ru", "Ru", "Ru", "Ru", "Ru", "Ru", "Ru", "Ru", "Ru", "Ru", "Ru", "Ru", "Ru", "Ru", "Ru", "Ru", "Ru", "Ru", "Ru", "Ru", "Ru", "Ru", "Ru", "Ru", "Ru"], "cartesian_positions_angstrom": [[2.16, 8.63, -17.236], [2.16, 4.313, -17.232], [5.096, 8.631, -17.088], [7.864, 8.631, -17.087], [5.062, 4.312, -17.08], [7.898, 4.311, -17.078], [3.581, 6.47, -16.438], [3.579, 2.154, -16.438], [0.741, 6.47, -16.437], [0.743, 2.153, -16.436], [6.48, 2.164, -16.272], [6.48, 6.461, -16.272], [0.797, 4.311, -14.935], [3.532, 4.311, -14.936], [0.83, 8.629, -14.928], [3.495, 8.63, -14.928], [6.48, 8.631, -14.78], [6.482, 4.311, -14.706], [2.164, 2.146, -14.203], [2.163, 6.476, -14.202], [7.989, 6.483, -14.054], [7.989, 2.14, -14.051], [4.977, 6.481, -14.052], [4.976, 2.141, -14.05], [4.631, 4.313, -12.811], [8.336, 4.313, -12.812], [8.333, 8.631, -12.78], [4.634, 8.63, -12.78], [2.167, 8.622, -12.576], [6.486, 6.456, -11.627], [6.486, 2.159, -11.625], [2.166, 6.125, -11.542], [2.171, 2.481, -11.54], [2.159, 8.624, -10.052], [6.477, 4.309, -9.961], [6.475, 8.628, -10.006], [2.159, 4.303, -9.721], [4.32, 8.632, -8.475], [-0.006, -0.007, -8.479], [4.416, 4.313, -8.322], [8.537, 4.313, -8.323], [4.321, 6.507, -6.882], [4.321, 2.12, -6.882], [-0.0, 6.506, -6.884], [-0.0, 2.119, -6.884], [6.478, 2.16, -5.344], [6.478, 6.478, -5.344], [2.16, 2.16, -5.344], [2.16, 6.478, -5.344], [6.478, 4.319, -3.818], [6.478, 0.0, -3.818], [2.16, 4.319, -3.818], [2.16, 0.0, -3.818], [0.0, 0.0, -2.29], [0.0, 4.319, -2.29], [4.319, 0.0, -2.29], [4.319, 4.319, -2.29], [0.0, 2.16, -0.764], [0.0, 6.478, -0.764], [4.319, 2.16, -0.764], [4.319, 6.478, -0.764], [2.16, 6.478, 0.764], [2.16, 2.16, 0.764], [6.478, 6.478, 0.764], [6.478, 2.16, 0.764], [2.16, 0.0, 2.29], [2.16, 4.319, 2.29], [6.478, 0.0, 2.29], [6.478, 4.319, 2.29], [4.319, 4.319, 3.818], [4.319, 0.0, 3.818], [0.0, 4.319, 3.818], [0.0, 0.0, 3.818], [4.319, 6.478, 5.344], [4.319, 2.16, 5.344], [0.0, 6.478, 5.344], [0.0, 2.16, 5.344], [6.503, 2.164, 6.854], [6.497, 6.481, 6.871], [2.134, 2.164, 6.855], [2.14, 6.482, 6.871], [6.59, 4.301, 8.395], [6.587, 0.025, 8.395], [2.041, 4.302, 8.396], [2.042, 0.025, 8.396], [4.315, 4.565, 9.704], [4.314, 8.42, 9.716], [8.633, 8.509, 10.232], [8.635, 4.48, 10.233], [6.773, 6.486, 11.478], [1.856, 6.488, 11.48], [4.314, 6.486, 11.48], [4.308, 2.167, 11.535], [7.107, 2.167, 11.544], [1.512, 2.168, 11.546], [7.187, 4.372, 12.846], [7.187, 8.602, 12.847], [1.433, 4.374, 12.848], [1.432, 8.599, 12.848], [4.309, 4.302, 12.918], [4.31, 0.035, 12.922], [8.629, 2.167, 13.559], [5.768, 2.167, 13.641], [2.851, 2.167, 13.643], [8.626, 6.486, 13.617], [5.665, 6.487, 13.698], [2.957, 6.486, 13.701], [8.628, 0.019, 15.093], [8.628, 4.318, 15.093], [5.737, 4.316, 15.168], [5.74, 0.021, 15.169], [2.879, 0.02, 15.17], [2.884, 4.316, 15.169], [1.383, 6.487, 15.872], [7.236, 6.487, 15.874], [1.416, 2.168, 15.889], [7.205, 2.169, 15.89], [4.312, 2.167, 15.945], [4.314, 6.488, 15.978], [7.235, 4.33, 17.436], [7.234, 0.007, 17.437], [4.314, 4.326, 17.493], [4.314, 0.011, 17.497], [1.391, 4.331, 17.435], [1.393, 0.007, 17.436], [5.816, 6.487, 18.182], [5.822, 2.169, 18.174], [2.812, 6.487, 18.18], [2.806, 2.169, 18.173], [8.633, 6.489, 18.185], [8.633, 2.169, 18.175], [5.826, 4.327, 19.738], [5.835, 0.01, 19.738], [2.805, 4.327, 19.737], [2.797, 0.01, 19.737], [8.635, 4.327, 19.738], [8.636, 0.012, 19.745], [4.314, 6.488, 20.406], [4.315, 2.167, 20.402], [1.38, 6.489, 20.49], [1.384, 2.168, 20.491], [7.255, 6.489, 20.491], [7.251, 2.168, 20.49]]}, "structure_relaxed_in_r2scan": {"lattice_angstrom": [[8.638, 0.0, 0.0], [0.0, 8.638, 0.0], [2.153, -4.309, 39.216]], "species": ["Ru", "Ru", "Ru", "Ru", "Ru", "Ru", "Ru", "Ru", "Ru", "Ru", "Ru", "Ru", "Ru", "Ru", "Ru", "Ru", "Ru", "Ru", "Ru", "Ru", "Ru", "Ru", "Ru", "Ru", "As", "As", "As", "As", "Ru", "In", "In", "In", "In", "As", "As", "As", "As", "In", "In", "In", "In", "As", "As", "As", "As", "In", "In", "In", "In", "As", "As", "As", "As", "In", "In", "In", "In", "As", "As", "As", "As", "In", "In", "In", "In", "As", "As", "As", "As", "In", "In", "In", "In", "As", "As", "As", "As", "In", "In", "In", "In", "As", "As", "As", "As", "In", "In", "In", "In", "As", "As", "Ru", "As", "As", "As", "Ru", "Ru", "Ru", "Ru", "Ru", "Ru", "Ru", "Ru", "Ru", "Ru", "Ru", "Ru", "Ru", "Ru", "Ru", "Ru", "Ru", "Ru", "Ru", "Ru", "Ru", "Ru", "Ru", "Ru", "Ru", "Ru", "Ru", "Ru", "Ru", "Ru", "Ru", "Ru", "Ru", "Ru", "Ru", "Ru", "Ru", "Ru", "Ru", "Ru", "Ru", "Ru", "Ru", "Ru", "Ru", "Ru", "Ru", "Ru"], "cartesian_positions_angstrom": [[2.16, 8.632, -17.247], [2.16, 4.318, -17.236], [5.083, 8.634, -17.145], [7.876, 8.634, -17.145], [5.033, 4.314, -17.139], [7.927, 4.314, -17.139], [3.596, 6.478, -16.448], [3.596, 2.152, -16.445], [0.725, 6.478, -16.448], [0.725, 2.152, -16.444], [6.48, 2.171, -16.359], [6.48, 6.46, -16.361], [0.762, 4.316, -14.977], [3.559, 4.316, -14.977], [0.808, 8.632, -14.955], [3.513, 8.632, -14.956], [6.48, 8.633, -14.887], [6.48, 4.314, -14.799], [2.161, 2.138, -14.223], [2.161, 6.493, -14.219], [7.942, 6.499, -14.137], [7.942, 2.128, -14.14], [5.018, 6.499, -14.137], [5.018, 2.129, -14.14], [4.639, 4.309, -12.872], [8.32, 4.309, -12.872], [8.331, 8.634, -12.81], [4.629, 8.634, -12.811], [2.161, 8.64, -12.601], [6.48, 6.505, -11.685], [6.479, 2.124, -11.681], [2.16, 6.101, -11.614], [2.16, 2.539, -11.615], [2.16, 8.635, -10.102], [6.479, 4.316, -10.01], [6.479, 8.633, -9.971], [2.16, 4.318, -9.736], [4.308, 8.636, -8.486], [0.013, -0.002, -8.486], [4.439, 4.318, -8.346], [8.519, 4.318, -8.346], [4.315, 6.51, -6.883], [4.315, 2.125, -6.883], [0.004, 6.51, -6.883], [0.004, 2.125, -6.884], [6.478, 2.16, -5.344], [6.478, 6.478, -5.344], [2.16, 2.16, -5.344], [2.16, 6.478, -5.344], [6.478, 4.319, -3.818], [6.478, 0.0, -3.818], [2.16, 4.319, -3.818], [2.16, 0.0, -3.818], [0.0, 0.0, -2.29], [0.0, 4.319, -2.29], [4.319, 0.0, -2.29], [4.319, 4.319, -2.29], [0.0, 2.16, -0.764], [0.0, 6.478, -0.764], [4.319, 2.16, -0.764], [4.319, 6.478, -0.764], [2.16, 6.478, 0.764], [2.16, 2.16, 0.764], [6.478, 6.478, 0.764], [6.478, 2.16, 0.764], [2.16, 0.0, 2.29], [2.16, 4.319, 2.29], [6.478, 0.0, 2.29], [6.478, 4.319, 2.29], [4.319, 4.319, 3.818], [4.319, 0.0, 3.818], [0.0, 4.319, 3.818], [0.0, 0.0, 3.818], [4.319, 6.478, 5.344], [4.319, 2.16, 5.344], [0.0, 6.478, 5.344], [0.0, 2.16, 5.344], [6.504, 2.161, 6.876], [6.497, 6.48, 6.894], [2.134, 2.161, 6.876], [2.14, 6.48, 6.894], [6.597, 4.297, 8.416], [6.595, 0.025, 8.416], [2.038, 4.297, 8.415], [2.039, 0.026, 8.415], [4.317, 4.596, 9.74], [4.317, 8.358, 9.743], [8.636, 8.45, 10.264], [8.636, 4.512, 10.266], [6.77, 6.484, 11.508], [1.86, 6.484, 11.507], [4.315, 6.475, 11.553], [4.314, 2.164, 11.601], [7.164, 2.163, 11.618], [1.463, 2.162, 11.618], [7.218, 4.386, 12.891], [7.219, 8.583, 12.893], [1.41, 4.386, 12.891], [1.408, 8.582, 12.892], [4.314, 4.296, 12.974], [4.314, 0.03, 12.968], [8.633, 2.165, 13.64], [5.792, 2.165, 13.665], [2.836, 2.165, 13.664], [8.632, 6.484, 13.707], [5.689, 6.487, 13.743], [2.939, 6.487, 13.743], [8.633, 0.015, 15.156], [8.633, 4.318, 15.155], [5.755, 4.307, 15.182], [5.758, 0.024, 15.184], [2.87, 0.024, 15.184], [2.873, 4.307, 15.182], [1.405, 6.485, 15.925], [7.223, 6.485, 15.925], [1.432, 2.167, 15.926], [7.195, 2.167, 15.926], [4.314, 2.168, 15.949], [4.314, 6.485, 15.99], [7.213, 4.327, 17.474], [7.208, 0.005, 17.477], [4.314, 4.326, 17.495], [4.314, 0.007, 17.496], [1.415, 4.327, 17.474], [1.42, 0.006, 17.477], [5.774, 6.486, 18.218], [5.77, 2.166, 18.209], [2.854, 6.486, 18.218], [2.857, 2.166, 18.209], [8.633, 6.483, 18.221], [8.633, 2.167, 18.208], [5.768, 4.323, 19.763], [5.781, 0.009, 19.762], [2.86, 4.323, 19.763], [2.847, 0.009, 19.762], [8.633, 4.322, 19.759], [8.633, 0.008, 19.76], [4.314, 6.486, 20.47], [4.314, 2.166, 20.466], [1.413, 6.489, 20.51], [1.408, 2.162, 20.508], [7.215, 6.489, 20.51], [7.22, 2.162, 20.508]]}}, {"contact_face": "(0001)", "contact_strains_percent": [5.1, -1.1], "area_angstrom2": 111.9, "formula": "As55In50Ru119", "electron_barrier_eV": -0.4, "hole_barrier_eV": 0.65, "interface_energy_J_per_m2": 1.28, "rough_electron_barriers_at_the_semiconductors_upper_and_lower_faces_from_the_field_in_its_middle_eV": [-0.13, -0.67], "k_mesh": [4, 2, 1], "largest_force_eV_per_angstrom": 0.046, "relaxation_settled": true, "thickest_mixed_layer_angstrom": 0.0, "contact_atoms": 119, "contact_atoms_over_3.6_angstrom_from_the_semiconductors": 85, "structure_from_the_learned_potential": {"lattice_angstrom": [[4.319, 8.638, 0.0], [-8.638, 8.638, 0.0], [2.092, -7.085, 40.219]], "species": ["Ru", "Ru", "Ru", "Ru", "Ru", "Ru", "Ru", "Ru", "Ru", "Ru", "Ru", "Ru", "Ru", "Ru", "Ru", "Ru", "Ru", "Ru", "Ru", "Ru", "Ru", "Ru", "Ru", "Ru", "Ru", "Ru", "Ru", "Ru", "Ru", "Ru", "Ru", "Ru", "Ru", "Ru", "As", "As", "As", "As", "As", "As", "In", "In", "In", "In", "In", "In", "In", "In", "As", "As", "As", "As", "As", "As", "In", "In", "In", "In", "In", "In", "As", "As", "As", "As", "As", "As", "In", "In", "In", "In", "In", "In", "As", "As", "As", "As", "As", "As", "In", "In", "In", "In", "In", "In", "As", "As", "As", "As", "As", "As", "In", "In", "In", "In", "In", "In", "As", "As", "As", "As", "As", "As", "In", "In", "In", "In", "In", "In", "As", "As", "As", "As", "As", "As", "In", "In", "In", "In", "In", "In", "As", "As", "As", "As", "As", "As", "In", "In", "In", "In", "In", "In", "As", "As", "As", "As", "As", "As", "As", "Ru", "Ru", "Ru", "Ru", "Ru", "Ru", "Ru", "Ru", "Ru", "Ru", "Ru", "Ru", "Ru", "Ru", "Ru", "Ru", "Ru", "Ru", "Ru", "Ru", "Ru", "Ru", "Ru", "Ru", "Ru", "Ru", "Ru", "Ru", "Ru", "Ru", "Ru", "Ru", "Ru", "Ru", "Ru", "Ru", "Ru", "Ru", "Ru", "Ru", "Ru", "Ru", "Ru", "Ru", "Ru", "Ru", "Ru", "Ru", "Ru", "Ru", "Ru", "Ru", "Ru", "Ru", "Ru", "Ru", "Ru", "Ru", "Ru", "Ru", "Ru", "Ru", "Ru", "Ru", "Ru", "Ru", "Ru", "Ru", "Ru", "Ru", "Ru", "Ru", "Ru", "Ru", "Ru", "Ru", "Ru", "Ru", "Ru", "Ru", "Ru", "Ru", "Ru", "Ru", "Ru"], "cartesian_positions_angstrom": [[-3.733, 12.311, -16.826], [1.064, 6.732, -16.801], [-1.963, 14.331, -16.812], [-6.555, 12.776, -16.799], [-4.805, 14.85, -16.792], [-7.364, 8.234, -16.784], [-4.547, 7.718, -16.788], [-2.748, 9.76, -16.783], [-0.748, 4.689, -16.772], [-0.989, 11.78, -16.782], [-2.483, 2.657, -16.762], [-1.748, 7.222, -16.766], [-3.518, 5.214, -16.765], [-5.589, 10.276, -16.767], [0.034, 9.256, -16.749], [0.302, 2.148, -16.747], [2.825, 8.741, -16.722], [0.848, 5.166, -14.766], [-5.005, 13.255, -14.771], [0.521, 12.253, -14.729], [-5.781, 8.674, -14.73], [-2.198, 12.791, -14.729], [-0.185, 7.682, -14.713], [-4.04, 10.714, -14.721], [-3.077, 8.228, -14.708], [-3.258, 15.304, -14.706], [-1.198, 10.218, -14.689], [-4.813, 6.17, -14.68], [1.498, 9.761, -14.666], [-0.97, 3.124, -14.639], [0.035, 0.534, -14.636], [-6.824, 11.252, -14.637], [2.603, 7.147, -14.604], [-1.997, 5.715, -14.599], [-3.698, 12.282, -12.898], [-0.56, 4.815, -12.833], [-4.39, 9.232, -12.81], [0.124, 2.002, -12.744], [-4.433, 16.212, -12.74], [0.23, 10.869, -12.711], [2.38, 5.079, -12.451], [-1.733, 7.729, -12.434], [1.25, 8.038, -12.382], [-3.566, 5.098, -12.382], [-6.18, 6.509, -12.18], [-6.27, 10.573, -11.187], [-1.992, 10.99, -11.052], [-1.962, 2.168, -10.853], [-6.45, 8.282, -9.995], [-2.27, 4.591, -9.955], [-2.067, 13.322, -9.943], [-2.139, 8.603, -9.946], [-6.386, 12.922, -9.944], [2.122, 8.398, -9.878], [-0.0, 4.375, -8.482], [-8.554, 8.543, -8.424], [-4.359, 8.592, -8.425], [-4.2, 12.979, -8.412], [-0.014, 8.637, -8.357], [-4.33, 4.36, -8.318], [-0.007, 2.152, -6.978], [-0.0, 6.466, -6.876], [-0.007, 10.805, -6.874], [-4.305, 6.507, -6.83], [-4.311, 10.786, -6.932], [-4.323, 15.088, -6.852], [-6.478, 6.478, -5.344], [-6.478, 10.797, -5.344], [2.16, 6.478, -5.344], [-2.16, 2.16, -5.344], [-2.16, 6.478, -5.344], [-2.16, 10.797, -5.344], [-6.478, 8.638, -3.818], [-6.478, 12.957, -3.818], [2.16, 8.638, -3.818], [-2.16, 4.319, -3.818], [-2.16, 8.638, -3.818], [-2.16, 12.957, -3.818], [0.0, 12.957, -2.29], [-4.319, 8.638, -2.29], [-4.319, 12.957, -2.29], [-4.319, 17.276, -2.29], [0.0, 4.319, -2.29], [0.0, 8.638, -2.29], [-4.319, 6.478, -0.764], [-4.319, 10.797, -0.764], [-4.319, 15.116, -0.764], [0.0, 2.16, -0.764], [0.0, 6.478, -0.764], [0.0, 10.797, -0.764], [-2.16, 2.16, 0.764], [-2.16, 6.478, 0.764], [-2.16, 10.797, 0.764], [-2.16, 15.116, 0.764], [-6.478, 10.797, 0.764], [2.16, 6.478, 0.764], [-2.16, 4.319, 2.29], [-2.16, 8.638, 2.29], [-2.16, 12.957, 2.29], [-6.478, 8.638, 2.29], [-6.478, 12.957, 2.29], [2.16, 8.638, 2.29], [-4.319, 17.276, 3.818], [0.0, 4.319, 3.818], [0.0, 8.638, 3.818], [0.0, 12.957, 3.818], [-4.319, 8.638, 3.818], [-4.319, 12.957, 3.818], [0.0, 2.16, 5.344], [0.0, 6.478, 5.344], [0.0, 10.797, 5.344], [-4.319, 6.478, 5.344], [-4.319, 10.797, 5.344], [-4.319, 15.116, 5.344], [-2.187, 15.209, 6.867], [-6.485, 10.798, 6.924], [2.164, 6.472, 6.896], [2.178, 10.767, 6.838], [-2.146, 6.578, 6.882], [-2.176, 10.699, 6.804], [-2.507, 12.902, 8.196], [-1.912, 4.326, 8.3], [2.27, 8.646, 8.43], [-2.03, 8.705, 8.496], [-6.446, 12.969, 8.5], [-6.391, 8.66, 8.518], [-0.066, 12.848, 9.017], [-4.146, 8.785, 10.173], [-8.558, 8.781, 10.208], [0.293, 8.724, 10.234], [-4.36, 12.559, 10.29], [0.202, 4.374, 10.329], [-1.896, 2.267, 10.967], [-1.392, 6.613, 10.98], [-0.939, 11.173, 10.988], [-2.906, 14.904, 10.997], [2.579, 6.604, 11.058], [-4.385, 5.966, 11.074], [-6.557, 10.774, 11.106], [0.674, 10.285, 12.664], [-4.283, 15.917, 12.745], [-0.421, 12.788, 12.791], [-4.891, 11.276, 12.821], [-3.226, 13.281, 12.826], [-1.157, 8.237, 12.86], [0.774, 3.205, 12.868], [-0.958, 1.113, 12.892], [-5.782, 6.773, 12.881], [-2.866, 6.222, 12.89], [-3.985, 8.74, 12.914], [1.558, 7.744, 12.901], [-0.181, 5.696, 12.919], [-6.044, 13.759, 12.92], [-6.772, 9.209, 12.911], [-2.271, 10.777, 12.915], [-1.886, 3.663, 12.932], [0.849, 11.82, 14.892], [-1.925, 12.353, 14.923], [-6.509, 10.813, 14.934], [-2.683, 7.783, 14.95], [2.89, 6.738, 14.942], [0.06, 7.279, 14.96], [-2.994, 14.87, 14.945], [-4.714, 12.824, 14.95], [-0.676, 2.665, 14.967], [-0.908, 9.821, 14.947], [1.861, 9.292, 14.965], [-8.281, 8.761, 14.977], [-5.497, 8.272, 14.987], [-3.761, 10.288, 14.992], [1.112, 4.697, 15.0], [-4.48, 5.732, 14.987], [-1.672, 5.229, 15.012], [-2.193, 10.786, 17.067], [-3.211, 13.321, 17.08], [-4.226, 15.855, 17.077], [-5.991, 13.828, 17.089], [1.618, 7.729, 17.076], [0.6, 10.283, 17.069], [-0.404, 12.807, 17.075], [-5.765, 6.709, 17.076], [-6.768, 9.266, 17.093], [-0.922, 1.119, 17.09], [-1.954, 3.66, 17.087], [-2.958, 6.22, 17.084], [-3.97, 8.743, 17.109], [-5.0, 11.295, 17.086], [0.862, 3.148, 17.09], [-0.155, 5.706, 17.098], [-1.183, 8.259, 17.086], [-1.941, 12.334, 19.19], [-2.957, 14.874, 19.203], [-8.287, 8.775, 19.201], [2.894, 6.744, 19.2], [1.868, 9.288, 19.196], [0.854, 11.825, 19.198], [-4.482, 5.728, 19.197], [-5.5, 8.265, 19.202], [-6.505, 10.81, 19.21], [-0.671, 2.682, 19.197], [-1.689, 5.218, 19.197], [-2.7, 7.763, 19.203], [-3.717, 10.31, 19.203], [-4.729, 12.844, 19.209], [1.124, 4.71, 19.199], [0.092, 7.264, 19.191], [-0.927, 9.802, 19.204], [-2.207, 10.791, 21.329], [-3.197, 13.319, 21.328], [-4.225, 15.864, 21.321], [-5.998, 13.832, 21.325], [1.628, 7.73, 21.302], [0.596, 10.274, 21.317], [-0.422, 12.804, 21.303], [-5.75, 6.712, 21.32], [-6.768, 9.262, 21.316], [-0.919, 1.125, 21.312], [-1.944, 3.661, 21.318], [-2.958, 6.206, 21.309], [-3.971, 8.76, 21.318], [-4.98, 11.288, 21.33], [0.862, 3.152, 21.305], [-0.143, 5.698, 21.291], [-1.179, 8.237, 21.315]]}, "structure_relaxed_in_r2scan": {"lattice_angstrom": [[4.319, 8.638, 0.0], [-8.638, 8.638, 0.0], [2.078, -7.097, 40.178]], "species": ["Ru", "Ru", "Ru", "Ru", "Ru", "Ru", "Ru", "Ru", "Ru", "Ru", "Ru", "Ru", "Ru", "Ru", "Ru", "Ru", "Ru", "Ru", "Ru", "Ru", "Ru", "Ru", "Ru", "Ru", "Ru", "Ru", "Ru", "Ru", "Ru", "Ru", "Ru", "Ru", "Ru", "Ru", "As", "As", "As", "As", "As", "As", "In", "In", "In", "In", "In", "In", "In", "In", "As", "As", "As", "As", "As", "As", "In", "In", "In", "In", "In", "In", "As", "As", "As", "As", "As", "As", "In", "In", "In", "In", "In", "In", "As", "As", "As", "As", "As", "As", "In", "In", "In", "In", "In", "In", "As", "As", "As", "As", "As", "As", "In", "In", "In", "In", "In", "In", "As", "As", "As", "As", "As", "As", "In", "In", "In", "In", "In", "In", "As", "As", "As", "As", "As", "As", "In", "In", "In", "In", "In", "In", "As", "As", "As", "As", "As", "As", "In", "In", "In", "In", "In", "In", "As", "As", "As", "As", "As", "As", "As", "Ru", "Ru", "Ru", "Ru", "Ru", "Ru", "Ru", "Ru", "Ru", "Ru", "Ru", "Ru", "Ru", "Ru", "Ru", "Ru", "Ru", "Ru", "Ru", "Ru", "Ru", "Ru", "Ru", "Ru", "Ru", "Ru", "Ru", "Ru", "Ru", "Ru", "Ru", "Ru", "Ru", "Ru", "Ru", "Ru", "Ru", "Ru", "Ru", "Ru", "Ru", "Ru", "Ru", "Ru", "Ru", "Ru", "Ru", "Ru", "Ru", "Ru", "Ru", "Ru", "Ru", "Ru", "Ru", "Ru", "Ru", "Ru", "Ru", "Ru", "Ru", "Ru", "Ru", "Ru", "Ru", "Ru", "Ru", "Ru", "Ru", "Ru", "Ru", "Ru", "Ru", "Ru", "Ru", "Ru", "Ru", "Ru", "Ru", "Ru", "Ru", "Ru", "Ru", "Ru", "Ru"], "cartesian_positions_angstrom": [[-3.746, 12.316, -16.818], [1.055, 6.734, -16.788], [-1.965, 14.335, -16.794], [-6.564, 12.791, -16.749], [-4.788, 14.844, -16.77], [-7.346, 8.235, -16.782], [-4.543, 7.721, -16.783], [-2.754, 9.763, -16.772], [-0.739, 4.697, -16.77], [-1.001, 11.795, -16.774], [-2.489, 2.663, -16.741], [-1.734, 7.217, -16.761], [-3.515, 5.219, -16.759], [-5.594, 10.282, -16.752], [0.041, 9.26, -16.75], [0.301, 2.162, -16.76], [2.824, 8.757, -16.725], [0.821, 5.182, -14.748], [-4.998, 13.252, -14.744], [0.503, 12.264, -14.731], [-5.764, 8.691, -14.752], [-2.252, 12.788, -14.733], [-0.215, 7.71, -14.711], [-4.052, 10.707, -14.708], [-3.067, 8.233, -14.725], [-3.265, 15.321, -14.697], [-1.19, 10.239, -14.718], [-4.815, 6.165, -14.692], [1.484, 9.771, -14.682], [-0.964, 3.134, -14.642], [0.055, 0.537, -14.659], [-6.835, 11.261, -14.618], [2.627, 7.168, -14.636], [-1.982, 5.695, -14.618], [-3.69, 12.264, -12.849], [-0.569, 4.802, -12.8], [-4.386, 9.192, -12.817], [0.062, 2.016, -12.74], [-4.424, 16.264, -12.745], [0.218, 10.878, -12.716], [2.371, 5.133, -12.469], [-1.748, 7.7, -12.429], [1.233, 8.028, -12.414], [-3.564, 5.137, -12.402], [-6.182, 6.476, -12.231], [-6.299, 10.599, -11.246], [-1.982, 10.99, -11.029], [-1.989, 2.139, -10.822], [-6.476, 8.3, -10.038], [-2.252, 4.568, -9.955], [-2.047, 13.333, -9.922], [-2.147, 8.601, -9.944], [-6.39, 12.93, -9.983], [2.115, 8.361, -9.877], [0.012, 4.367, -8.485], [-8.555, 8.55, -8.423], [-4.385, 8.607, -8.446], [-4.209, 12.977, -8.435], [-0.018, 8.639, -8.361], [-4.306, 4.365, -8.309], [-0.004, 2.155, -6.96], [0.0, 6.463, -6.869], [-0.01, 10.803, -6.859], [-4.306, 6.526, -6.826], [-4.314, 10.791, -6.923], [-4.324, 15.085, -6.85], [-6.478, 6.478, -5.344], [-6.478, 10.797, -5.344], [2.16, 6.478, -5.344], [-2.16, 2.16, -5.344], [-2.16, 6.478, -5.344], [-2.16, 10.797, -5.344], [-6.478, 8.638, -3.818], [-6.478, 12.957, -3.818], [2.16, 8.638, -3.818], [-2.16, 4.319, -3.818], [-2.16, 8.638, -3.818], [-2.16, 12.957, -3.818], [0.0, 12.957, -2.29], [-4.319, 8.638, -2.29], [-4.319, 12.957, -2.29], [-4.319, 17.276, -2.29], [0.0, 4.319, -2.29], [0.0, 8.638, -2.29], [-4.319, 6.478, -0.764], [-4.319, 10.797, -0.764], [-4.319, 15.116, -0.764], [0.0, 2.16, -0.764], [0.0, 6.478, -0.764], [0.0, 10.797, -0.764], [-2.16, 2.16, 0.764], [-2.16, 6.478, 0.764], [-2.16, 10.797, 0.764], [-2.16, 15.116, 0.764], [-6.478, 10.797, 0.764], [2.16, 6.478, 0.764], [-2.16, 4.319, 2.29], [-2.16, 8.638, 2.29], [-2.16, 12.957, 2.29], [-6.478, 8.638, 2.29], [-6.478, 12.957, 2.29], [2.16, 8.638, 2.29], [-4.319, 17.276, 3.818], [0.0, 4.319, 3.818], [0.0, 8.638, 3.818], [0.0, 12.957, 3.818], [-4.319, 8.638, 3.818], [-4.319, 12.957, 3.818], [0.0, 2.16, 5.344], [0.0, 6.478, 5.344], [0.0, 10.797, 5.344], [-4.319, 6.478, 5.344], [-4.319, 10.797, 5.344], [-4.319, 15.116, 5.344], [-2.183, 15.211, 6.88], [-6.483, 10.786, 6.938], [2.168, 6.468, 6.914], [2.177, 10.779, 6.854], [-2.146, 6.567, 6.896], [-2.174, 10.698, 6.827], [-2.49, 12.909, 8.213], [-1.899, 4.331, 8.338], [2.278, 8.651, 8.429], [-1.984, 8.689, 8.505], [-6.43, 12.959, 8.511], [-6.4, 8.647, 8.545], [-0.055, 12.858, 9.064], [-4.123, 8.777, 10.19], [-8.58, 8.779, 10.244], [0.328, 8.698, 10.286], [-4.359, 12.565, 10.338], [0.217, 4.354, 10.384], [-1.941, 2.239, 10.995], [-1.413, 6.606, 10.999], [-0.932, 11.14, 11.005], [-2.901, 14.919, 11.004], [2.573, 6.579, 11.036], [-4.392, 5.932, 11.144], [-6.576, 10.752, 11.072], [0.674, 10.292, 12.745], [-4.291, 15.905, 12.763], [-0.46, 12.761, 12.831], [-4.927, 11.263, 12.844], [-3.248, 13.296, 12.87], [-1.144, 8.199, 12.905], [0.818, 3.191, 12.913], [-0.954, 1.124, 12.941], [-5.819, 6.769, 12.913], [-2.837, 6.215, 12.93], [-3.997, 8.736, 12.921], [1.587, 7.72, 12.935], [-0.197, 5.68, 12.943], [-6.041, 13.796, 12.961], [-6.764, 9.237, 12.946], [-2.27, 10.796, 12.939], [-1.857, 3.622, 12.964], [0.847, 11.828, 14.914], [-1.951, 12.349, 14.942], [-6.52, 10.801, 14.986], [-2.704, 7.778, 14.962], [2.881, 6.734, 14.98], [0.073, 7.266, 14.98], [-3.0, 14.859, 14.968], [-4.737, 12.825, 14.968], [-0.672, 2.668, 15.011], [-0.941, 9.81, 14.979], [1.861, 9.28, 14.997], [-8.28, 8.755, 14.986], [-5.512, 8.271, 14.998], [-3.759, 10.284, 15.002], [1.117, 4.698, 15.027], [-4.495, 5.721, 15.007], [-1.694, 5.208, 15.031], [-2.206, 10.795, 17.06], [-3.214, 13.334, 17.094], [-4.226, 15.874, 17.071], [-5.998, 13.843, 17.107], [1.614, 7.739, 17.072], [0.592, 10.295, 17.043], [-0.418, 12.826, 17.072], [-5.767, 6.729, 17.068], [-6.778, 9.273, 17.093], [-0.919, 1.132, 17.094], [-1.958, 3.672, 17.096], [-2.973, 6.233, 17.068], [-3.968, 8.764, 17.098], [-4.995, 11.309, 17.07], [0.864, 3.166, 17.085], [-0.159, 5.713, 17.078], [-1.182, 8.264, 17.068], [-1.952, 12.338, 19.175], [-2.967, 14.885, 19.201], [-8.3, 8.783, 19.197], [2.884, 6.755, 19.204], [1.849, 9.299, 19.194], [0.829, 11.83, 19.189], [-4.497, 5.741, 19.216], [-5.503, 8.273, 19.194], [-6.512, 10.819, 19.21], [-0.684, 2.687, 19.196], [-1.695, 5.228, 19.193], [-2.714, 7.768, 19.197], [-3.731, 10.314, 19.205], [-4.744, 12.845, 19.204], [1.104, 4.72, 19.198], [0.074, 7.264, 19.185], [-0.934, 9.805, 19.204], [-2.208, 10.806, 21.327], [-3.208, 13.328, 21.323], [-4.226, 15.876, 21.31], [-6.007, 13.846, 21.326], [1.621, 7.738, 21.309], [0.588, 10.292, 21.306], [-0.428, 12.822, 21.295], [-5.747, 6.727, 21.317], [-6.772, 9.276, 21.315], [-0.922, 1.132, 21.315], [-1.958, 3.672, 21.323], [-2.975, 6.216, 21.308], [-3.972, 8.767, 21.332], [-4.984, 11.305, 21.321], [0.857, 3.165, 21.302], [-0.159, 5.715, 21.298], [-1.177, 8.246, 21.316]]}}], "notes_on_the_results": {"notes": ["in cells 1, 2, 3 and 4 the two interfaces together are rich in the semiconductor's anions, as the search could choose among a face's endings and add atoms; a real contact with fewer to draw on could have another barrier", "at electron barriers under 0.11 eV the Fermi level is inside r²SCAN's own conduction band, whose electrons may hold the barrier up", "the search could add or remove atoms at the chemical potentials given, as if from a reservoir, and the interface energy includes what that gained; had the two crystals been their only source, with pure elements left over, the same cells would give 1.42 J/m², or less if those elements reacted in turn"]}, "run_times": ["structure search with the learned potential PET-MAD, 5 runs (143 to 224 atoms): 857 to 1,313 s each on 16 vCPUs (AMD EPYC, Intel Xeon).", "r²SCAN relaxation in our DFT code, 3 runs (200 to 224 atoms): 354 to 865 s each on 60 vCPUs (AMD EPYC).", "r²SCAN single point in our DFT code (200 atoms): 1,123 s on 60 vCPUs (AMD EPYC).", "r²SCAN single point in our DFT code, 3 runs (143 to 224 atoms): 240 to 315 s each on 60 vCPUs (AMD EPYC).", "r²SCAN relaxation in our DFT code (143 atoms): 1,004 s on 16 vCPUs (Intel Xeon)."]}